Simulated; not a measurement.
{"formula": "Cs6SF4", "space_group": "Cmcm", "property": "electric field gradients and quadrupole couplings", "method": {"name": "r²SCAN+rVV10", "program": "dft", "known_error": "In our tests on 74 crystals, 83 quadrupole couplings of various elements lay typically 10% from the measured ones, and within 25% four times in five, though small ones can be far off."}, "notes": ["The gradients are for atoms at rest. Vzz is the tensor's principal value of largest size. A coupling is the size of eQVzz/h, for the isotope's tabulated quadrupole moment Q (Stone, IAEA, INDC(NDS)-0833, 2021). A site's number counts its element's sites in the structure's order.", "The remaining notes are on the crystal's structure and ground state.", "The gap in r²SCAN+rVV10 is typically 20 to 30% too narrow, by our tests."], "caution": "Some of these results are doubtful; see the notes after them.", "structure": {"cell": {"a": 4.458, "b": 13.67, "c": 21.598}, "sites": [["Cs", "4a", 0, 0, 0], ["Cs", "4c", 0, 0.1639, 0.25], ["Cs", "8f", 0, 0.2676, 0.5848], ["Cs", "8f", 0, 0.4582, 0.156], ["S", "4c", 0, 0.8421, 0.25], ["F", "8f", 0, 0.0991, 0.1206], ["F", "8f", 0, 0.363, 0.0371]], "relaxed_in": "r²SCAN+rVV10", "starting_structure": "a calculated one from the Alexandria database"}, "values": {"sites": {"Cs1": {"Vzz_1e21_V_per_m2": 6.07, "asymmetry": 0.42, "isotope": "133Cs", "quadrupole_coupling_size_MHz": 0.503, "highest_NQR_line_MHz": 0.106}, "Cs2": {"Vzz_1e21_V_per_m2": 9.49, "asymmetry": 0.47, "isotope": "133Cs", "quadrupole_coupling_size_MHz": 0.787, "highest_NQR_line_MHz": 0.165}, "Cs3": {"Vzz_1e21_V_per_m2": -4.8, "asymmetry": 0.75, "isotope": "133Cs", "quadrupole_coupling_size_MHz": 0.398, "highest_NQR_line_MHz": 0.08}, "Cs4": {"Vzz_1e21_V_per_m2": 11.4, "asymmetry": 0.11, "isotope": "133Cs", "quadrupole_coupling_size_MHz": 0.946, "highest_NQR_line_MHz": 0.202}, "S": {"Vzz_1e21_V_per_m2": -2.96, "asymmetry": 0.09, "Vzz_axis": "along a", "isotope": "33S", "quadrupole_coupling_size_MHz": 4.97, "highest_NQR_line_MHz": 2.49}, "F1": {"Vzz_1e21_V_per_m2": -0.33, "asymmetry": 0.85}, "F2": {"Vzz_1e21_V_per_m2": -0.34, "asymmetry": 0.47}}}, "ground_state": {"method": "r²SCAN+rVV10", "program": "dft", "energy_above_hull_meV_per_atom": 25, "magnetic_order": "none"}, "notes_on_the_results": {"notes": ["By Löwdin's projections, S's p orbital along the axis of Vzz holds 1.60 electrons, and the two across it 1.58 each on average. These counts move charge from anions to cations, so they compare only between sites with like neighbours, and to about 0.03 electron. In our tests an imbalance of under 0.2 electron followed the gradient poorly.", "Where the asymmetry is near 1, Vzz's sign and axis say little."]}, "run_times": {"this_property": ["r²SCAN+rVV10 single point with electric field gradients (22 atoms, 96 k-points): 34 s on 16 vCPUs (Intel Xeon).", "r²SCAN+rVV10 single point (22 atoms, 96 k-points): 38 s on 16 vCPUs (Intel Xeon).", "Together these used 19 vCPU-minutes."]}}